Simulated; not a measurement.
{"material": "amorphous SiO₂/largely crystalline HfO₂ with an oxide layer of 50% Mg and 50% Sr, at 10.9×10¹⁴ cations/cm²", "family": "thinner and thicker dipole layers between amorphous silica and largely crystalline hafnia", "design": {"dopant": "Mg", "codopant": "Sr", "share": 50, "cations": 12}, "added_cations_1e14_per_cm2": {"Mg": 5.44, "Sr": 5.44}, "method": "Learned potentials made this structure. NEP89 quenched the two films, and PET-MAD relaxed them, and then, with every mass set to 25 u, melted the middle of the stack at 5000 K, held it at 3200 K for 4.5 ps, cooled it to 1400 K in 9 ps and then to 100 K, and relaxed it. r²SCAN at 500 eV (PAW, Γ point, dipole correction) then relaxed it for up to 12 steps, towards 0.12 eV/Å. Atoms tagged 0 stayed where the potentials put them, and those tagged 2 moved as one body. The undoped stacks' and crystalline oxides' values were calculated beforehand in the DFT code, with the same PAW files. A threshold shift is the vacuum step of a blank, which is the same stack with a layer of HfO₂, less this stack's. The blank's layer has as many cations as this one. What HSE06 adds to the blank is taken from a blank with eight. No cell was tested for whether bonds still join the silica to the hafnia.", "check_against_measurements": "At this dose the method failed its check. With La, Al and Y, mean shifts from the blank were 0.37 V off, where predicting no shift gives 0.29, though the three came out in the measured order. From the stack with no layer, which wasn't the check's zero, they were 0.20 V off. The measured values were interpolated or scaled from other doses, and the other elements and quantities are unchecked at this one. Measured with Mg alone, in other stacks: −0.2 V (Ritzenthaler et al., ICICDT 2015) and −0.5 V (Sato et al., VLSI Symposium 2008), both at unknown doses. Measured with Sr alone, in other stacks: the most negative of five caps of unknown dose (Kirsch et al., Applied Physics Letters, 2008), whose shifts were 0.25 to 0.6 V in size (Sivasubramani et al., VLSI Symposium 2007).", "limits": "There is no silicon channel, gate metal or fixed charge, and the layer was put at the interface by hand. The potentials have no explicit long-range electrostatics. PET-MAD's energies favour large dipoles more than r²SCAN's do, so it probably exaggerates differences between layers. The slab's free faces can set its gap. The melt's height is fixed by an assumed volume for each oxide, which the added thickness mostly repeats.", "note": "This is one small glass. Its step scatters from glass to glass by 0.6 to 1.2 V, depending on the layer, so only the mean of many is a prediction. A state's shares are as the DFT code divides it among the atoms, and another division would give other shares.", "zero_of_the_shifts": "The blank only adds HfO₂ to HfO₂, which should shift nothing, yet its vacuum step lies 0.41 ± 0.05 V from that of the stack with no layer, for an unknown cause. So the zero of these shifts is unsure by about that much, and those from the blank were mostly more negative than the measured ones.", "threshold_shift_of_all_cells_V": {"mean": -1.234, "standard_error": 0.091, "cells": 128, "mean_from_the_stack_with_no_layer": -0.824}, "r2SCAN": {"vacuum_step_hafnia_less_silica_eV": -0.702, "slab_gap_eV": 4.09, "highest_filled_state_shares": {"Si": 0.01, "O": 0.96, "Hf": 0.01, "Sr": 0.01, "Mg": 0.01}, "lowest_empty_state_shares": {"Si": 0.13, "O": 0.62, "Hf": 0.07, "Sr": 0.03, "Mg": 0.14}, "threshold_shift_V": -1.443, "largest_force_left_eV_per_angstrom": 0.062, "dopants": {"Mg": {"effective_coordination_number": 3.96, "oxygen_bond_angstrom": 1.991, "share_of_its_oxygens_on_Si": 0.7, "share_of_its_oxygens_on_Hf": 0.3}, "Sr": {"effective_coordination_number": 5.06, "oxygen_bond_angstrom": 2.535, "share_of_its_oxygens_on_Si": 0.72, "share_of_its_oxygens_on_Hf": 0.24}}, "Si_O_Si_bridges": 38, "oxygens_on_one_Si": 20, "O_O_bonds": 0}, "structure_from_the_learned_potentials": {"cell_angstrom": [10.5, 10.5, 29.0], "elements": "Si O O Si O O Si O O O O O O O O O O O Si Si O Si O O O O Si Si O O Si O O Si Si O Si O Si Si O O O O Si Si O O O O O O O Si Si O O O Si Si Si O O Si O O O Si O O O Si O Hf Hf O Hf O O O Hf O O Hf O O O O O O Hf Hf Hf O O O O Hf O Hf Hf O O Hf Hf O O Hf O Hf Hf O Hf O Hf O Hf O O O O O Hf O O Hf O O O Hf O O O O O O O O O O O Hf O Hf O Sr O O O O Sr Sr Sr O Mg Mg O O Mg Sr Mg Mg Sr O Mg O O O", "tags": "110110010111001001101111011001000100010100000111100100100011011010001010111222122112212221121211222211121221122221121111221122121121211221221112111111111111111111111111", "positions_angstrom": [[3.898, 1.65, 12.485], [3.263, 6.55, 9.678], [6.627, 9.704, 5.185], [7.207, 3.206, 14.235], [7.268, 7.54, 10.195], [6.718, 4.893, 7.378], [4.509, 2.993, 8.092], [5.904, 2.888, 8.918], [7.6, 8.615, 7.476], [8.124, 3.952, 15.426], [5.885, 8.994, 14.761], [4.189, 1.13, 13.997], [5.556, 5.339, 5.041], [1.045, 4.351, 5.702], [4.375, 9.845, 9.667], [8.348, 3.036, 8.042], [1.243, 9.675, 5.316], [7.286, 4.958, 9.787], [1.759, 6.408, 10.503], [0.204, 8.68, 6.092], [6.653, 7.038, 13.118], [5.426, 8.127, 13.511], [5.079, 1.133, 11.465], [1.602, 5.911, 15.051], [4.457, 6.346, 7.161], [10.363, 0.787, 12.106], [5.342, 10.103, 10.964], [7.862, 9.688, 6.261], [9.864, 2.401, 6.005], [9.644, 3.492, 10.384], [4.021, 10.445, 8.201], [7.293, 3.114, 5.593], [2.915, 6.08, 5.068], [0.612, 3.462, 9.687], [3.371, 5.82, 8.224], [4.822, 3.277, 6.512], [7.117, 3.914, 8.622], [1.214, 10.173, 10.018], [1.555, 5.878, 5.958], [8.3, 7.338, 13.163], [3.652, 4.265, 8.641], [3.831, 10.454, 5.081], [1.917, 5.953, 7.539], [3.85, 1.557, 8.291], [6.113, 4.17, 6.04], [1.172, 0.852, 11.189], [6.948, 10.15, 10.593], [2.068, 6.481, 12.055], [3.778, 3.251, 12.556], [1.891, 1.73, 5.934], [5.171, 9.845, 7.22], [1.24, 4.931, 10.036], [8.015, 0.734, 6.75], [0.844, 2.901, 6.438], [2.21, 5.707, 16.521], [9.223, 9.119, 5.583], [2.683, 10.059, 7.366], [0.941, 3.118, 8.052], [0.303, 9.003, 9.335], [7.997, 8.85, 10.662], [2.395, 0.167, 5.879], [8.793, 7.741, 14.629], [5.12, 9.016, 12.121], [8.362, 2.306, 6.571], [0.778, 7.555, 9.903], [4.749, 7.971, 5.162], [0.517, 7.113, 5.7], [4.431, 6.442, 5.547], [9.291, 9.328, 9.823], [0.293, 8.938, 7.699], [1.428, 2.261, 10.412], [5.069, 9.499, 5.62], [10.283, 0.376, 20.28], [6.382, 1.901, 19.648], [9.118, 0.284, 18.03], [3.783, 9.141, 22.139], [4.9, 7.393, 22.428], [6.265, 0.39, 23.901], [2.82, 0.556, 16.569], [3.781, 5.646, 22.14], [4.898, 0.392, 22.426], [10.369, 9.22, 18.159], [0.008, 3.918, 20.305], [7.564, 9.135, 23.529], [3.783, 2.144, 22.138], [10.371, 7.351, 20.329], [9.033, 5.639, 22.14], [6.309, 2.136, 21.942], [8.708, 0.386, 23.951], [7.934, 4.948, 18.543], [1.044, 5.687, 19.82], [2.315, 9.14, 23.533], [3.796, 7.533, 18.584], [3.459, 3.894, 23.952], [3.272, 6.916, 16.776], [5.554, 3.8, 20.079], [8.708, 3.884, 23.95], [4.898, 3.894, 22.426], [8.713, 7.388, 23.957], [7.56, 2.135, 23.527], [3.523, 0.384, 18.47], [0.043, 3.796, 16.402], [2.695, 4.446, 19.858], [2.312, 2.142, 23.528], [1.238, 2.205, 16.573], [1.016, 3.892, 23.902], [9.034, 9.135, 22.139], [1.036, 9.038, 19.799], [4.165, 7.16, 13.679], [10.152, 7.387, 22.431], [10.148, 3.887, 22.427], [1.063, 9.13, 21.949], [7.563, 5.636, 23.529], [7.325, 7.566, 19.046], [6.374, 9.113, 19.833], [3.464, 7.394, 23.959], [0.914, 2.064, 19.881], [1.203, 5.776, 17.821], [2.447, 9.084, 18.217], [5.096, 0.405, 20.261], [6.311, 9.134, 21.945], [6.271, 7.388, 23.902], [3.93, 3.863, 18.518], [1.519, 9.162, 14.652], [6.266, 3.89, 23.9], [2.312, 5.642, 23.532], [2.254, 0.362, 19.993], [1.059, 2.136, 21.944], [2.335, 2.321, 18.398], [8.756, 3.625, 17.329], [6.31, 5.637, 21.944], [7.525, 3.822, 12.736], [1.061, 5.636, 21.946], [2.375, 7.316, 19.955], [10.118, 2.155, 18.302], [3.458, 0.393, 23.951], [9.032, 2.135, 22.136], [5.128, 7.413, 20.326], [1.021, 7.387, 23.907], [1.017, 0.392, 23.901], [7.625, 0.166, 19.578], [6.514, 5.786, 19.686], [5.015, 9.222, 18.28], [10.148, 0.386, 22.427], [7.944, 10.055, 16.682], [4.629, 5.457, 11.976], [7.567, 2.139, 17.964], [3.072, 4.246, 16.621], [5.696, 3.287, 14.801], [7.728, 1.638, 14.102], [5.992, 0.744, 15.672], [10.413, 4.55, 14.106], [7.264, 7.798, 16.442], [1.852, 2.391, 14.721], [8.476, 4.87, 11.289], [1.304, 9.453, 16.602], [8.453, 8.742, 12.246], [0.045, 0.618, 16.323], [2.226, 7.426, 13.886], [9.493, 10.149, 14.294], [7.156, 7.028, 8.394], [3.744, 3.16, 14.643], [8.194, 1.696, 11.554], [2.528, 0.747, 12.149], [2.446, 0.383, 14.458], [9.155, 6.133, 12.538], [4.985, 5.695, 18.381], [4.904, 1.999, 18.231]]}, "structure_after_r2SCAN": {"cell_angstrom": [10.5, 10.5, 29.0], "elements": "Si O O Si O O Si O O O O O O O O O O O Si Si O Si O O O O Si Si O O Si O O Si Si O Si O Si Si O O O O Si Si O O O O O O O Si Si O O O Si Si Si O O Si O O O Si O O O Si O Hf Hf O Hf O O O Hf O O Hf O O O O O O Hf Hf Hf O O O O Hf O Hf Hf O O Hf Hf O O Hf O Hf Hf O Hf O Hf O Hf O O O O O Hf O O Hf O O O Hf O O O O O O O O O O O Hf O Hf O Sr O O O O Sr Sr Sr O Mg Mg O O Mg Sr Mg Mg Sr O Mg O O O", "tags": "110110010111001001101111011001000100010100000111100100100011011010001010111222122112212221121211222211121221122221121111221122121121211221221112111111111111111111111111", "positions_angstrom": [[4.24, 1.698, 12.233], [3.317, 6.596, 9.64], [6.627, 9.704, 5.185], [7.485, 3.292, 14.017], [7.74, 7.432, 10.064], [6.718, 4.893, 7.378], [4.509, 2.993, 8.092], [5.907, 2.891, 8.898], [7.6, 8.615, 7.476], [8.444, 4.076, 15.112], [6.11, 8.92, 14.624], [4.599, 1.159, 13.709], [5.556, 5.339, 5.041], [1.045, 4.351, 5.702], [4.43, 9.808, 9.634], [8.348, 3.036, 8.042], [1.243, 9.675, 5.316], [7.247, 4.94, 9.803], [1.836, 6.479, 10.472], [0.204, 8.68, 6.092], [6.998, 7.046, 12.968], [5.71, 8.078, 13.341], [5.397, 1.152, 11.207], [1.929, 5.908, 14.718], [4.457, 6.346, 7.161], [10.651, 0.879, 11.993], [5.537, 10.078, 10.806], [7.862, 9.688, 6.261], [9.864, 2.401, 6.005], [9.742, 3.494, 10.33], [4.021, 10.445, 8.201], [7.293, 3.114, 5.593], [2.915, 6.08, 5.068], [0.707, 3.542, 9.646], [3.371, 5.82, 8.224], [4.822, 3.277, 6.512], [7.117, 3.914, 8.622], [1.43, 10.349, 9.842], [1.555, 5.878, 5.958], [8.643, 7.362, 12.98], [3.652, 4.265, 8.641], [3.831, 10.454, 5.081], [1.917, 5.953, 7.539], [3.85, 1.557, 8.291], [6.113, 4.17, 6.04], [1.442, 0.975, 11.065], [7.104, 10.048, 10.341], [2.041, 6.433, 12.023], [4.13, 3.292, 12.286], [1.891, 1.73, 5.934], [5.171, 9.845, 7.22], [1.211, 5.064, 9.928], [8.015, 0.734, 6.75], [0.844, 2.901, 6.438], [2.484, 5.658, 16.183], [9.223, 9.119, 5.583], [2.683, 10.059, 7.366], [0.941, 3.118, 8.052], [0.476, 9.138, 9.299], [8.243, 8.858, 10.509], [2.395, 0.167, 5.879], [9.183, 7.786, 14.411], [5.395, 9.041, 12.01], [8.362, 2.306, 6.571], [0.94, 7.725, 9.923], [4.749, 7.971, 5.162], [0.517, 7.113, 5.7], [4.431, 6.442, 5.547], [9.493, 9.564, 9.778], [0.293, 8.938, 7.699], [1.638, 2.456, 10.409], [5.069, 9.499, 5.62], [10.741, 0.408, 19.85], [6.866, 1.942, 19.209], [9.603, 0.338, 17.644], [4.278, 9.168, 21.714], [5.395, 7.419, 22.003], [6.76, 0.416, 23.475], [3.276, 0.622, 16.195], [4.276, 5.673, 21.715], [5.393, 0.418, 22.0], [10.852, 9.254, 17.76], [0.526, 3.934, 19.903], [8.059, 9.162, 23.104], [4.278, 2.17, 21.713], [10.844, 7.387, 19.913], [9.528, 5.665, 21.715], [6.804, 2.162, 21.517], [9.203, 0.412, 23.526], [8.453, 5.004, 18.187], [1.491, 5.721, 19.404], [2.81, 9.166, 23.108], [4.284, 7.554, 18.174], [3.954, 3.92, 23.527], [3.552, 6.838, 16.5], [6.018, 3.84, 19.65], [9.203, 3.911, 23.525], [5.393, 3.921, 22.001], [9.208, 7.414, 23.532], [8.055, 2.162, 23.101], [4.0, 0.432, 18.096], [0.444, 3.754, 15.842], [3.248, 4.652, 19.298], [2.808, 2.168, 23.103], [1.698, 2.259, 16.208], [1.512, 3.919, 23.477], [9.53, 9.162, 21.714], [1.52, 9.058, 19.379], [4.487, 7.052, 13.375], [10.647, 7.414, 22.006], [10.643, 3.914, 22.002], [1.559, 9.157, 21.524], [8.058, 5.663, 23.104], [7.838, 7.61, 18.71], [6.851, 9.156, 19.42], [3.959, 7.421, 23.534], [1.391, 2.075, 19.469], [1.403, 5.688, 17.41], [2.965, 9.136, 17.822], [5.56, 0.45, 19.832], [6.806, 9.16, 21.52], [6.766, 7.414, 23.477], [4.468, 3.932, 18.044], [1.939, 9.184, 14.333], [6.762, 3.917, 23.475], [2.807, 5.669, 23.107], [2.717, 0.379, 19.602], [1.554, 2.162, 21.519], [2.855, 2.366, 18.057], [9.242, 3.71, 16.917], [6.806, 5.664, 21.519], [7.592, 3.907, 12.488], [1.556, 5.662, 21.521], [2.828, 7.348, 19.497], [10.629, 2.228, 17.882], [3.954, 0.42, 23.525], [9.527, 2.161, 21.711], [5.594, 7.44, 19.899], [1.516, 7.413, 23.482], [1.512, 0.418, 23.476], [8.087, 0.213, 19.177], [7.01, 5.82, 19.282], [5.526, 9.24, 17.846], [10.644, 0.413, 22.002], [8.407, 10.078, 16.328], [5.392, 5.273, 11.876], [8.09, 2.202, 17.572], [3.396, 4.22, 16.233], [5.996, 3.371, 14.637], [8.015, 1.735, 13.845], [6.355, 0.73, 15.418], [11.062, 4.486, 13.506], [7.668, 7.776, 16.184], [2.251, 2.394, 14.328], [8.643, 4.94, 11.135], [1.768, 9.495, 16.256], [8.694, 8.793, 12.09], [0.516, 0.65, 15.968], [2.566, 7.427, 13.647], [9.892, 10.144, 14.07], [7.232, 6.985, 8.314], [4.094, 3.2, 14.38], [8.381, 1.652, 11.389], [2.858, 0.806, 11.908], [2.854, 0.394, 14.139], [9.459, 6.154, 12.324], [5.562, 5.755, 17.877], [5.418, 2.023, 17.774]]}, "run_times": ["melt and quench of 2 cells with the learned potential PET-MAD, 64 runs (168 atoms): 3,238 to 5,884 s each on 4 vCPUs (AMD EPYC, Intel Xeon).", "r²SCAN relaxation, 128 runs (168 atoms): 125 to 979 s each on 16 vCPUs (AMD EPYC, Intel Xeon).", "HSE06 single point, 4 runs (168 atoms): 448 to 914 s each on 16 vCPUs (AMD EPYC, Intel Xeon)."]}